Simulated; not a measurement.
{"formula": "Cs2PdAuO4", "space_group": "Amm2", "property": "orbital make-up of the electronic states", "method": {"name": "r²SCAN, with Löwdin's projections of the states", "program": "our DFT code", "known_error": "In our tests on 61 crystals, our DFT code and VASP agreed within 0.05 eV on a centre and 1 point on a share nine times in ten, but another choice of orbitals often changes a share by 10 to 60% of itself, and typically moves a centre by 0.1 eV, or by 0.3 for an early metal's d and 0.7 for a metal's p."}, "notes": ["Our DFT code projects the states on free atoms' orbitals, made orthogonal by Löwdin's method, and our own script averages over energy, so counts and shares are approximate.", "A shell's centre is the mean energy of the middle 80% of its filled states, over all its element's atoms, and its marks are the means around their 10% and 90% points. Its count includes its share of the bonds, so a formally empty shell has one too.", "What a shell has below the lowest energy that is counted, as in the 2s bands of N, O and F, is left out, so its count can be short.", "Energies are from the valence-band top, and states are counted down to −12 eV, or −17 for Cs 5p. A shell may have gaps between its marks, so its centre is a mean and needn't be a level. Weight in a distant band can pull a mark far out, and the centre too.", "The shares of the highest filled and the lowest empty state are means over any states that are degenerate with them. Those within 0.3 eV can differ, since a flatter band nearby can outweigh that state.", "The rest of the states lies in shells that aren't named, such as most elements' outer s, or in no orbital, as between the atoms. Most metals' empty p shells aren't projected on, so their neighbours' counts and shares take in part of that weight.", "The empty d shell of Cs isn't projected on, so the other atoms' shares take in part of that weight.", "These states are calculated without spin–orbit coupling, which would split Au 5d and Cs 5p.", "The remaining notes are on the crystal's structure and ground state.", "r²SCAN can choose the wrong magnetic order, or give one to a crystal that really has none."], "caution": "The crystal's structure or ground state is in some doubt; see the notes after the results.", "values": {"filled_shells": {"Cs 5p": {"electrons_per_atom": 5.9, "centre_eV": -7.98, "lower_mark_eV": -8.3, "upper_mark_eV": -7.0}, "Pd 4d": {"electrons_per_atom": 8.3, "centre_eV": -2.75, "lower_mark_eV": -5.7, "upper_mark_eV": -0.7}, "Au 5d": {"electrons_per_atom": 8.7, "centre_eV": -4.69, "lower_mark_eV": -6.7, "upper_mark_eV": -1.7}, "O 2p": {"electrons_per_atom": 5.0, "centre_eV": -3.11, "lower_mark_eV": -6.3, "upper_mark_eV": -0.8}}, "shares_within_0.3_eV_of_the_valence_band_top_percent": {"O 2p": 60, "Pd 4d": 31, "Au 5d": 6, "the rest": 4}, "shares_within_0.3_eV_of_the_conduction_band_bottom_percent": {"O 2p": 57, "Pd 4d": 33, "Au 5d": 6, "the rest": 4}, "shares_of_the_highest_filled_state_percent": {"O 2p": 62, "Pd 4d": 27, "Au 5d": 7, "the rest": 3}, "shares_of_the_lowest_empty_state_percent": {"O 2p": 54, "Pd 4d": 38, "Au 5d": 5, "the rest": 4}, "other_spins_edge_below_the_valence_band_top_eV": 0.22, "other_spins_edge_above_the_conduction_band_bottom_eV": 1.8, "top_and_bottom_have_opposite_spins": false}, "structure": {"cell": {"a": 5.987, "b": 5.199, "c": 12.549}, "sites": [["Cs", "2a", 0, 0, 0], ["Cs", "2b", 0.5, 0, 0.3825], ["Pd", "2a", 0, 0, 0.693], ["Au", "2b", 0.5, 0, 0.6887], ["O", "4c", 0.2448, 0, 0.5867], ["O", "4c", 0.2535, 0, 0.795]], "relaxed_in": "r²SCAN", "starting_structure": "a calculated one from the Open Quantum Materials Database"}, "ground_state": {"method": "r²SCAN", "program": "our DFT code", "energy_above_hull_meV_per_atom": 27, "magnetic_order": "ferromagnetic", "kind_of_order_is_decided_in_this_method": false}, "notes_on_the_results": {"notes": ["The highest energy at which Cs 5p holds most of the states is −7.62 eV, and the next band begins 0.65 eV above that.", "The remaining notes are on the crystal's structure and ground state.", "The magnetic order is undecided, since an order that lay near or below parallel spins in rougher runs has no final run on this structure.", "A distortion to a lower symmetry shifts atoms by up to 0.05 Å, which is averaged out in the structure that is given.", "Without a U, the gap in r²SCAN of a compound with moments on an open d shell can be several times too narrow."]}, "run_times": {"this_property": ["Our DFT code, r²SCAN single point with density of states (32 atoms, 5×5×5 k-mesh, 9×9×9 k-mesh for the density of states, spin-polarised): 37 min on 16 vCPUs (Intel Xeon)."]}}